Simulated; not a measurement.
{"formula": "MgAl3", "space_group": "Pm-3m", "property": "electric field gradients and quadrupole couplings", "method": {"name": "r²SCAN", "program": "dft", "known_error": "In our tests on 74 crystals, 83 quadrupole couplings of various elements lay typically 10% from the measured ones, and within 25% four times in five, though small ones can be far off."}, "notes": ["The gradients are for atoms at rest. Vzz is the tensor's principal value of largest size. A coupling is the size of eQVzz/h, for the isotope's tabulated quadrupole moment Q (Stone, IAEA, INDC(NDS)-0833, 2021)."], "caution": "Some of these results are doubtful; see the notes after them.", "structure": {"cell": {"a": 4.104}, "sites": [["Mg", "1a", 0, 0, 0], ["Al", "3c", 0, 0.5, 0.5]], "relaxed_in": "r²SCAN", "starting_structure": "a calculated one from the Open Quantum Materials Database"}, "values": {"sites": {"Mg": {"Vzz_1e21_V_per_m2": 0.0}, "Al": {"Vzz_1e21_V_per_m2": 0.22, "asymmetry": 0.0, "Vzz_axis": "along ⟨100⟩", "isotope": "27Al", "quadrupole_coupling_size_MHz": 0.789, "highest_NQR_line_MHz": 0.237}}}, "ground_state": {"method": "r²SCAN", "program": "dft", "energy_above_hull_meV_per_atom": 18, "magnetic_order": "none"}, "notes_on_the_results": {"notes": ["At Al, a coarser mesh of k-points changes the gradient by 9%.", "Among the atoms of Al, Vzz lies along 3 different directions.", "By Löwdin's projections, Al's p orbital along the axis of Vzz holds 0.69 electrons, and the two across it 0.84 each on average. These counts move charge from anions to cations, so they compare only between sites with like neighbours, and to about 0.03 electron. In our tests an imbalance of under 0.2 electron followed the gradient poorly."]}, "run_times": {"this_property": ["r²SCAN single point with electric field gradients, 2 runs (4 atoms): 4 s (5,488 k-points) and 7 s (13,718 k-points) on 4 vCPUs (AMD EPYC).", "r²SCAN single point (4 atoms, 3,456 k-points): 5 s on 4 vCPUs (AMD EPYC).", "Together these used 64 vCPU-seconds."]}}